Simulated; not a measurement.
{"series": "dissociative adsorption, as the crystal changes (reaction: C₃H₈(g) → CH(CH₃)₂* + H*; face: (000-1)-2×2 with metal adatoms; cover of the other sites: none; site: an adatom and the nearest rest atom)", "what_changes": "the crystal", "about": "These values are gathered from the members' own records, and the series may have further members that aren't given here. A pair of members is compared in the methods that have both. The methods disagree on it if two put it in opposite orders, each by more than any stated margin, and it's otherwise too close to tell if one is within that margin. Signs are counted likewise. A percentage is null where the mean size is within the margin. Agreement between methods doesn't show that they're right.", "quantities": [{"quantity": "the barrier from the lowest earlier minimum on the surface to the saddle, in eV", "methods_and_checks": ["Plane-wave PAW DFT on slabs in the DFT code, with no zero-point terms. A learned potential proposed the structures, r²SCAN+rVV10 converged them, and any other method is a single point on those. This sort of step missed our check against measurements. Against 3 measured activation energies of hydrides' and HCl's sticking on Si(001) and Ge(001), with zero-point terms added and the lowest of our mechanisms for each, r²SCAN+rVV10 was off by 0.33 eV on average (98% of their mean size), and too low in each. On the same structures the error was 0.26 eV (77%) in HSE06-D3(BJ), 0.21 eV (62%) in rev-vdW-DF2, 0.19 eV (57%) in RPBE. An apparent activation energy of sticking is only a rough measure of the saddle's energy from the gas. RPBE has no dispersion term, so can put a state that dispersion binds, as it does a large adsorbed molecule, far too high. The methods' agreement is therefore also counted without it."], "members": [{"member": "AlN, at an adatom and the nearest rest atom (bare Al and bare N)", "r²SCAN+rVV10": 1.14, "HSE06-D3(BJ)": 1.13, "rev-vdW-DF2": 1.03, "RPBE": 1.25, "ωB97M-V": 1.26}, {"member": "GaN, at an adatom and the nearest rest atom (bare Ga and bare N)", "r²SCAN+rVV10": 1.11, "HSE06-D3(BJ)": 1.09, "rev-vdW-DF2": 1.06, "RPBE": 1.29}, {"member": "InN, at an adatom and the nearest rest atom (bare In and bare N)", "note": "Its own record lists a doubt.", "r²SCAN+rVV10": 0.4, "HSE06-D3(BJ)": 0.42, "rev-vdW-DF2": 0.45, "RPBE": 0.59}], "agreement": {"margin": 0.03, "all methods but RPBE": {"on_each_member's_sign": {"agree": 3, "disagree": 0}, "on_each_pair's_order": {"agree": 2, "disagree": 0, "too_close_to_tell": 1}}, "all methods": {"on_each_member's_sign": {"agree": 3, "disagree": 0}, "on_each_pair's_order": {"agree": 2, "disagree": 1}}, "HSE06-D3(BJ) against r²SCAN+rVV10": {"on_each_member's_sign": {"agree": 3, "disagree": 0}, "on_each_pair's_order": {"agree": 2, "disagree": 0, "too_close_to_tell": 1}, "mean_difference": -0.00333, "mean_absolute_difference_as_percent_of_the_mean_size": 1.9, "mean_absolute_difference_in_changes_between_members_as_percent_of_their_mean_size": 5.4}, "rev-vdW-DF2 against r²SCAN+rVV10": {"on_each_member's_sign": {"agree": 3, "disagree": 0}, "on_each_pair's_order": {"agree": 2, "disagree": 0, "too_close_to_tell": 1}, "mean_difference": -0.0367, "mean_absolute_difference_as_percent_of_the_mean_size": 7.9, "mean_absolute_difference_in_changes_between_members_as_percent_of_their_mean_size": 21.6}, "RPBE against r²SCAN+rVV10": {"on_each_member's_sign": {"agree": 3, "disagree": 0}, "on_each_pair's_order": {"agree": 2, "disagree": 0, "too_close_to_tell": 1}, "mean_difference": 0.16, "mean_absolute_difference_as_percent_of_the_mean_size": 18.1, "mean_absolute_difference_in_changes_between_members_as_percent_of_their_mean_size": 10.8}}}, {"quantity": "the largest rise on the whole way from the reactants to the products, any desorption included, in eV", "methods_and_checks": ["Plane-wave PAW DFT on slabs in the DFT code, with no zero-point terms. A learned potential proposed the structures, r²SCAN+rVV10 converged them, and any other method is a single point on those. This sort of step missed our check against measurements. Against 3 measured activation energies of hydrides' and HCl's sticking on Si(001) and Ge(001), with zero-point terms added and the lowest of our mechanisms for each, r²SCAN+rVV10 was off by 0.33 eV on average (98% of their mean size), and too low in each. On the same structures the error was 0.26 eV (77%) in HSE06-D3(BJ), 0.21 eV (62%) in rev-vdW-DF2, 0.19 eV (57%) in RPBE. An apparent activation energy of sticking is only a rough measure of the saddle's energy from the gas. RPBE has no dispersion term, so can put a state that dispersion binds, as it does a large adsorbed molecule, far too high. The methods' agreement is therefore also counted without it."], "members": [{"member": "AlN, at an adatom and the nearest rest atom (bare Al and bare N)", "r²SCAN+rVV10": 1.14, "HSE06-D3(BJ)": 1.13, "rev-vdW-DF2": 1.03, "RPBE": 1.25, "ωB97M-V": 1.26}, {"member": "GaN, at an adatom and the nearest rest atom (bare Ga and bare N)", "r²SCAN+rVV10": 1.11, "HSE06-D3(BJ)": 1.09, "rev-vdW-DF2": 1.06, "RPBE": 1.48}, {"member": "InN, at an adatom and the nearest rest atom (bare In and bare N)", "note": "Its own record lists a doubt.", "r²SCAN+rVV10": 0.4, "HSE06-D3(BJ)": 0.42, "rev-vdW-DF2": 0.45, "RPBE": 0.83}], "agreement": {"margin": 0.03, "all methods but RPBE": {"on_each_member's_sign": {"agree": 3, "disagree": 0}, "on_each_pair's_order": {"agree": 2, "disagree": 0, "too_close_to_tell": 1}}, "all methods": {"on_each_member's_sign": {"agree": 3, "disagree": 0}, "on_each_pair's_order": {"agree": 2, "disagree": 1}}, "HSE06-D3(BJ) against r²SCAN+rVV10": {"on_each_member's_sign": {"agree": 3, "disagree": 0}, "on_each_pair's_order": {"agree": 2, "disagree": 0, "too_close_to_tell": 1}, "mean_difference": -0.00333, "mean_absolute_difference_as_percent_of_the_mean_size": 1.9, "mean_absolute_difference_in_changes_between_members_as_percent_of_their_mean_size": 5.4}, "rev-vdW-DF2 against r²SCAN+rVV10": {"on_each_member's_sign": {"agree": 3, "disagree": 0}, "on_each_pair's_order": {"agree": 2, "disagree": 0, "too_close_to_tell": 1}, "mean_difference": -0.0367, "mean_absolute_difference_as_percent_of_the_mean_size": 7.9, "mean_absolute_difference_in_changes_between_members_as_percent_of_their_mean_size": 21.6}, "RPBE against r²SCAN+rVV10": {"on_each_member's_sign": {"agree": 3, "disagree": 0}, "on_each_pair's_order": {"agree": 2, "disagree": 0, "too_close_to_tell": 1}, "mean_difference": 0.303, "mean_absolute_difference_as_percent_of_the_mean_size": 34.3, "mean_absolute_difference_in_changes_between_members_as_percent_of_their_mean_size": 43.2}}}, {"quantity": "the saddle's energy from the gas, in eV", "methods_and_checks": ["Plane-wave PAW DFT on slabs in the DFT code, with no zero-point terms. A learned potential proposed the structures, r²SCAN+rVV10 converged them, and any other method is a single point on those. This sort of step missed our check against measurements. Against 3 measured activation energies of hydrides' and HCl's sticking on Si(001) and Ge(001), with zero-point terms added and the lowest of our mechanisms for each, r²SCAN+rVV10 was off by 0.33 eV on average (98% of their mean size), and too low in each. On the same structures the error was 0.26 eV (77%) in HSE06-D3(BJ), 0.21 eV (62%) in rev-vdW-DF2, 0.19 eV (57%) in RPBE. An apparent activation energy of sticking is only a rough measure of the saddle's energy from the gas. RPBE has no dispersion term, so can put a state that dispersion binds, as it does a large adsorbed molecule, far too high. The methods' agreement is therefore also counted without it."], "members": [{"member": "AlN, at an adatom and the nearest rest atom (bare Al and bare N)", "r²SCAN+rVV10": 0.46, "HSE06-D3(BJ)": 0.36, "rev-vdW-DF2": 0.5, "RPBE": 1.24, "ωB97M-V": 0.54}, {"member": "GaN, at an adatom and the nearest rest atom (bare Ga and bare N)", "r²SCAN+rVV10": 0.62, "HSE06-D3(BJ)": 0.55, "rev-vdW-DF2": 0.68, "RPBE": 1.48}, {"member": "InN, at an adatom and the nearest rest atom (bare In and bare N)", "note": "Its own record lists a doubt.", "r²SCAN+rVV10": -0.04, "HSE06-D3(BJ)": -0.11, "rev-vdW-DF2": 0.13, "RPBE": 0.83}], "agreement": {"margin": 0.03, "all methods but RPBE": {"on_each_member's_sign": {"agree": 2, "disagree": 1}, "on_each_pair's_order": {"agree": 3, "disagree": 0}}, "all methods": {"on_each_member's_sign": {"agree": 2, "disagree": 1}, "on_each_pair's_order": {"agree": 3, "disagree": 0}}, "HSE06-D3(BJ) against r²SCAN+rVV10": {"on_each_member's_sign": {"agree": 3, "disagree": 0}, "on_each_pair's_order": {"agree": 3, "disagree": 0}, "mean_difference": -0.08, "mean_absolute_difference_as_percent_of_the_mean_size": 21.4, "mean_absolute_difference_in_changes_between_members_as_percent_of_their_mean_size": 4.5}, "rev-vdW-DF2 against r²SCAN+rVV10": {"on_each_member's_sign": {"agree": 2, "disagree": 1}, "on_each_pair's_order": {"agree": 3, "disagree": 0}, "mean_difference": 0.09, "mean_absolute_difference_as_percent_of_the_mean_size": 24.1, "mean_absolute_difference_in_changes_between_members_as_percent_of_their_mean_size": 19.7}, "RPBE against r²SCAN+rVV10": {"on_each_member's_sign": {"agree": 2, "disagree": 1}, "on_each_pair's_order": {"agree": 3, "disagree": 0}, "mean_difference": 0.837, "mean_absolute_difference_as_percent_of_the_mean_size": 224.1, "mean_absolute_difference_in_changes_between_members_as_percent_of_their_mean_size": 13.6}}}, {"quantity": "the adsorption energy, in eV", "methods_and_checks": ["Plane-wave PAW DFT on slabs in the DFT code, with no zero-point terms. A learned potential proposed the structures, r²SCAN+rVV10 converged them, and any other method is a single point on those. This sort of step missed our check against measurements. Against 3 measured activation energies of hydrides' and HCl's sticking on Si(001) and Ge(001), with zero-point terms added and the lowest of our mechanisms for each, r²SCAN+rVV10 was off by 0.33 eV on average (98% of their mean size), and too low in each. On the same structures the error was 0.26 eV (77%) in HSE06-D3(BJ), 0.21 eV (62%) in rev-vdW-DF2, 0.19 eV (57%) in RPBE. An apparent activation energy of sticking is only a rough measure of the saddle's energy from the gas. RPBE has no dispersion term, so can put a state that dispersion binds, as it does a large adsorbed molecule, far too high. The methods' agreement is therefore also counted without it."], "members": [{"member": "AlN, at an adatom and the nearest rest atom (bare Al and bare N)", "r²SCAN+rVV10": -0.67, "HSE06-D3(BJ)": -0.78, "rev-vdW-DF2": -0.52, "RPBE": -0.01, "ωB97M-V": -0.72}, {"member": "GaN, at an adatom and the nearest rest atom (bare Ga and bare N)", "r²SCAN+rVV10": -0.49, "HSE06-D3(BJ)": -0.54, "rev-vdW-DF2": -0.37, "RPBE": 0.19}, {"member": "InN, at an adatom and the nearest rest atom (bare In and bare N)", "note": "Its own record lists a doubt.", "r²SCAN+rVV10": -0.45, "HSE06-D3(BJ)": -0.54, "rev-vdW-DF2": -0.32, "RPBE": 0.24}], "agreement": {"margin": 0.03, "all methods but RPBE": {"on_each_member's_sign": {"agree": 3, "disagree": 0}, "on_each_pair's_order": {"agree": 2, "disagree": 0, "too_close_to_tell": 1}}, "all methods": {"on_each_member's_sign": {"agree": 0, "disagree": 2, "too_close_to_tell": 1}, "on_each_pair's_order": {"agree": 2, "disagree": 0, "too_close_to_tell": 1}}, "HSE06-D3(BJ) against r²SCAN+rVV10": {"on_each_member's_sign": {"agree": 3, "disagree": 0}, "on_each_pair's_order": {"agree": 2, "disagree": 0, "too_close_to_tell": 1}, "mean_difference": -0.0833, "mean_absolute_difference_as_percent_of_the_mean_size": 15.5, "mean_absolute_difference_in_changes_between_members_as_percent_of_their_mean_size": 27.3}, "rev-vdW-DF2 against r²SCAN+rVV10": {"on_each_member's_sign": {"agree": 3, "disagree": 0}, "on_each_pair's_order": {"agree": 3, "disagree": 0}, "mean_difference": 0.133, "mean_absolute_difference_as_percent_of_the_mean_size": 24.8, "mean_absolute_difference_in_changes_between_members_as_percent_of_their_mean_size": 13.6}, "RPBE against r²SCAN+rVV10": {"on_each_member's_sign": {"agree": 0, "disagree": 2, "too_close_to_tell": 1}, "on_each_pair's_order": {"agree": 3, "disagree": 0}, "mean_difference": 0.677, "mean_absolute_difference_as_percent_of_the_mean_size": 126.1, "mean_absolute_difference_in_changes_between_members_as_percent_of_their_mean_size": 13.6}}}, {"quantity": "the reaction energy, in eV", "methods_and_checks": ["Plane-wave PAW DFT on slabs in the DFT code, with no zero-point terms. A learned potential proposed the structures, r²SCAN+rVV10 converged them, and any other method is a single point on those. This sort of step missed our check against measurements. Against 3 measured activation energies of hydrides' and HCl's sticking on Si(001) and Ge(001), with zero-point terms added and the lowest of our mechanisms for each, r²SCAN+rVV10 was off by 0.33 eV on average (98% of their mean size), and too low in each. On the same structures the error was 0.26 eV (77%) in HSE06-D3(BJ), 0.21 eV (62%) in rev-vdW-DF2, 0.19 eV (57%) in RPBE. An apparent activation energy of sticking is only a rough measure of the saddle's energy from the gas. RPBE has no dispersion term, so can put a state that dispersion binds, as it does a large adsorbed molecule, far too high. The methods' agreement is therefore also counted without it."], "members": [{"member": "AlN, at an adatom and the nearest rest atom (bare Al and bare N)", "r²SCAN+rVV10": -2.35, "HSE06-D3(BJ)": -2.55, "rev-vdW-DF2": -2.2, "RPBE": -1.77, "ωB97M-V": -2.51}, {"member": "GaN, at an adatom and the nearest rest atom (bare Ga and bare N)", "r²SCAN+rVV10": -2.58, "HSE06-D3(BJ)": -2.81, "rev-vdW-DF2": -2.37, "RPBE": -1.93}, {"member": "InN, at an adatom and the nearest rest atom (bare In and bare N)", "note": "Its own record lists a doubt.", "r²SCAN+rVV10": -2.29, "HSE06-D3(BJ)": -2.57, "rev-vdW-DF2": -2.04, "RPBE": -1.65}], "agreement": {"margin": 0.03, "all methods but RPBE": {"on_each_member's_sign": {"agree": 3, "disagree": 0}, "on_each_pair's_order": {"agree": 2, "disagree": 0, "too_close_to_tell": 1}}, "all methods": {"on_each_member's_sign": {"agree": 3, "disagree": 0}, "on_each_pair's_order": {"agree": 2, "disagree": 0, "too_close_to_tell": 1}}, "HSE06-D3(BJ) against r²SCAN+rVV10": {"on_each_member's_sign": {"agree": 3, "disagree": 0}, "on_each_pair's_order": {"agree": 2, "disagree": 0, "too_close_to_tell": 1}, "mean_difference": -0.237, "mean_absolute_difference_as_percent_of_the_mean_size": 9.8, "mean_absolute_difference_in_changes_between_members_as_percent_of_their_mean_size": 27.6}, "rev-vdW-DF2 against r²SCAN+rVV10": {"on_each_member's_sign": {"agree": 3, "disagree": 0}, "on_each_pair's_order": {"agree": 3, "disagree": 0}, "mean_difference": 0.203, "mean_absolute_difference_as_percent_of_the_mean_size": 8.4, "mean_absolute_difference_in_changes_between_members_as_percent_of_their_mean_size": 34.5}, "RPBE against r²SCAN+rVV10": {"on_each_member's_sign": {"agree": 3, "disagree": 0}, "on_each_pair's_order": {"agree": 3, "disagree": 0}, "mean_difference": 0.623, "mean_absolute_difference_as_percent_of_the_mean_size": 25.9, "mean_absolute_difference_in_changes_between_members_as_percent_of_their_mean_size": 24.1}}}]}